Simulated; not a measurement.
{"formula": "K3Dy2BiTe6", "space_group": "C2/m", "property": "refractive index and optical absorption", "method": {"name": "r²SCAN+rVV10 by independent particles, moved to HSE06's gap, without excitons, local fields, phonons or spin–orbit coupling", "program": "Our DFT code (and our DFT code for the ground state's spin–orbit coupling)", "known_error": "We have no test with 4f electrons held in the core, and in our tests on 54 other crystals with direct gaps over 1.2 eV, it missed the refractive index measured below the gap by 3% on average."}, "notes": ["If p, d or f levels of Bi and Te form a band edge, spin–orbit coupling mixes them, which can shrink the spread between polarisations. The 4f electrons of Dy are held in the core, so every transition from or to them is missing, and the real crystal can absorb light below these onsets.", "The onsets share the error of HSE06's gap. In our tests on 56 compounds of Tl, Pb or Bi, HSE06 without spin–orbit coupling missed the measured gap by 0.5 eV on average, and was usually too wide.", "Coordinates of k are in the reciprocal axes of the conventional cell.", "The remaining notes are on the crystal's structure and ground state.", "Dy is calculated as trivalent, with its 4f electrons held in the core, so their moment and levels are left out. Its PAW file is pslibrary's, regenerated with an added f projector that was set by agreement with VASP.", "Without spin–orbit coupling, the gap in r²SCAN+rVV10 of a compound of Pb, Bi or Po can be far wider than the real one, as it is in PbTe and Bi₂Te₃.", "With spin–orbit coupling a gap in r²SCAN+rVV10 is usually too narrow, so it needn't be nearer the real one than the gap without."], "values": {"refractive_index_at_long_wavelengths": 2.7, "electronic_permittivity": 7.28, "refractive_index_at_589_nm": 3.06, "refractive_index_at_589_nm_by_polarisation": {"perpendicular to the ab plane": 2.8, "along b": 3.18, "along a": 3.18}, "birefringence_at_long_wavelengths": 0.226, "birefringence_at_589_nm": 0.384, "abbe_number": 5.2, "onset_of_direct_absorption_at_1_per_μm_eV": 2.95, "onset_above_band_gap_eV": 0.27, "onset_of_direct_absorption_at_10_per_μm_eV": 2.97, "direct_absorption_at_589_nm_per_μm": 0, "efficiency_of_an_ideal_solar_cell_0.5_μm_thick_by_direct_absorption_percent": 4.7}, "structure": {"cell": {"a": 7.778, "b": 13.47, "c": 8.502, "beta": 107.75}, "sites": [["K", "2a", 0, 0, 0], ["K", "4g", 0, 0.3356, 0], ["Dy", "4h", 0, 0.167, 0.5], ["Bi", "2d", 0, 0.5, 0.5], ["Te", "4i", 0.2322, 0, 0.7114], ["Te", "8j", 0.2399, 0.331, 0.7124]], "relaxed_in": "r²SCAN+rVV10", "starting_structure": "a calculated one from the Alexandria database"}, "ground_state": {"method": "r²SCAN+rVV10", "program": "Our DFT code, and our DFT code for spin–orbit coupling", "energy_above_hull_meV_per_atom": 3, "magnetic_order_without_4f_moments": "none"}, "notes_on_the_results": {"notes": ["Every transition is moved up by 0.36 eV, which makes the least direct gap 2.95 eV, as in HSE06. The band gap in HSE06 is 2.67 eV, and without phonons nothing is absorbed between the two.", "The transition across r²SCAN+rVV10's least direct gap, at a point near k = (0.02, 0.4, −0.03), is allowed: its Kane energy 2|p|²/m is 2.13 eV, as a mean over polarisations.", "Some polarisation reaches 1 per μm at 2.95 eV, and at 3.06 eV all of them do, a spread of 0.12 eV. The first polarisation lies along b and the last perpendicular to the ab plane, 90° apart.", "Up to 10 eV, the mean ε₂, smoothed by 0.1 eV, has peaks of 19 at 3.7 eV, 7.3 at 5.5 eV and 7.1 at 6.7 eV.", "The mean indices, the absorption, its onsets and the efficiency are from n and k averaged over the three principal polarisations, whose permittivities are the eigenvalues of the complex tensor. The electronic permittivity is the mean of those eigenvalues in the static limit, and so needn't be the mean index squared.", "Sunlight (AM1.5G) offers 4.3 mA/cm² above the band gap of 2.67 eV, of which a film 500 nm thick on a mirror, with no reflection at its front, absorbs 2.2 by direct transitions. With only the radiative loss of a perfect absorber with that gap, a film's efficiency would be 4.7%.", "Spin–orbit coupling, which is left out, narrows the least direct gap by an estimated 1.00 eV, and may move the onsets by as much. The absorption at 589 nm could then be much stronger. The Abbe number would be lower, with the edge so near to blue light. A solar cell's efficiency could be far from this one. That estimate is from r²SCAN's gaps with and without the coupling, in our DFT code.", "The remaining notes are on the crystal's structure and ground state.", "The earlier builds can't add it with PAW files that hold 4f electrons in the core. The two runs' gaps are 1.54 eV with the coupling and 2.28 eV without it, and the gap that is given adds that change to the ground state's own."]}, "run_times": {"this_property": ["Our DFT code, HSE06 single point with band energies (12 atoms, 3×3×3 k-mesh, bands at 9 k-points): 6.3 min on 16 vCPUs (Intel Xeon).", "Our DFT code, r²SCAN+rVV10 single point with independent-particle optics (12 atoms, 45 k-points, 163 bands, k·p interpolation between the k-points): 2.5 min on 4 vCPUs (Intel Xeon).", "Our DFT code, r²SCAN+rVV10 single point with independent-particle optics (12 atoms, 45 k-points, 1 k-point for the optics, 40 empty bands): 90 s on 4 vCPUs (Intel Xeon).", "Together these used 2.0 vCPU-hours."]}}